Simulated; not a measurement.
{"formula": "Ce8FeS17", "space_group": "C2/m", "property": "altermagnetism and spin splitting", "method": {"name": "r²SCAN", "program": "dft", "known_error": "Its classing of a given order agreed with a second analysis for all 137 antiferromagnets in our tests, so it is as sure as the calculated order and structure."}, "notes": ["In the calculated order, spins are opposed in half of the Fe–Fe pairs at 7.94 Å and in all at 8.52 Å. The real crystal's pattern can be another.", "The remaining notes are on the crystal's structure and ground state.", "r²SCAN leaves the 4f electron of trivalent Ce at the Fermi level, which can make an insulator a metal. A partly filled 4f shell has several states in r²SCAN, and a calculation can end in one that is up to 0.1 eV per atom above the lowest.", "Beside the open 4f shell of trivalent Ce, Eu or Yb, the gap in r²SCAN usually opens at the 4f levels, and was 4 to 8 times too narrow in our tests on five oxides.", "r²SCAN can choose the wrong magnetic order, or give one to a crystal that really has none."], "caution": "The crystal's structure or ground state is in some doubt; see the notes after the results.", "structure": {"cell": {"a": 13.399, "b": 8.515, "c": 10.535, "beta": 101.08}, "sites": [["Ce", "4i", 0.2057, 0, 0.4554], ["Ce", "4i", 0.3174, 0, 0.9775], ["Ce", "8j", 0.0588, 0.2449, 0.7044], ["Fe", "2a", 0, 0, 0], ["S", "2c", 0, 0, 0.5], ["S", "4i", 0.0576, 0, 0.2248], ["S", "4i", 0.2093, 0, 0.7211], ["S", "4i", 0.302, 0, 0.2425], ["S", "4i", 0.4797, 0, 0.8326], ["S", "8j", 0.1272, 0.3034, 0.4674], ["S", "8j", 0.132, 0.1905, 0.9721]], "relaxed_in": "r²SCAN", "starting_structure": "a guess, made by putting other elements into another crystal's structure, and relaxing or resizing it with learned potentials"}, "values": {"is_altermagnet": false, "largest_spin_moment_within_a_sphere_μB": 3.59}, "ground_state": {"method": "r²SCAN", "program": "dft", "energy_above_hull_meV_per_atom": 39, "magnetic_order": "antiferromagnetic"}, "notes_on_the_results": {"notes": ["It isn't an altermagnet, since a translation takes one spin's atoms to the other's, which makes the two spins' bands the same at every k-point. None of the orders that were searched is one.", "The remaining notes are on the crystal's structure and ground state.", "In its magnetic order, a distortion shifts atoms by up to 0.02 Å, which is averaged out in the structure that is given."]}}